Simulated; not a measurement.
{"formula": "P2Se", "space_group": "Cm", "property": "spin–orbit splittings at the band edges", "method": {"name": "r²SCAN with spin–orbit coupling", "program": "dft", "known_error": "In our tests on 11 semiconductors with no atom heavier than tellurium, r²SCAN's split-off energies were typically 5% under the measured ones (in Carrier and Wei, arXiv:cond-mat/0403409), while its gaps are usually too narrow, and its spin splittings have had only one test against measurement (Sakano et al., arXiv:1205.3005)."}, "notes": ["The bands, and so the gap, were made self-consistent with spin–orbit coupling, with no atom moved.", "Coordinates of k are in the reciprocal axes of the conventional cell."], "caution": "Some of these results are doubtful; see the notes after them.", "structure": {"cell": {"a": 10.537, "b": 3.329, "c": 8.79, "beta": 103.4}, "sites": [["P", "2a", 0, 0, 0], ["P", "2a", 0.1804, 0, 0.9055], ["P", "2a", 0.4257, 0, 0.6462], ["P", "2a", 0.6436, 0, 0.7319], ["Se", "2a", 0.5679, 0, 0.1811], ["Se", "2a", 0.9184, 0, 0.4642]], "relaxed_in": "r²SCAN+rVV10", "starting_structure": "a calculated one from the Alexandria database"}, "values": {"r²SCAN_gap_without_the_coupling_eV": 0.56, "r²SCAN_gap_with_the_coupling_eV": 0.55, "valence_top_at": "near k = (0.98, 0, 0.02)", "conduction_bottom_at": "near k = (0, 0.38, 0)", "valence_spin_splitting_meV": 3, "valence_spin_splitting_coefficient_α_eV_Å": 0.08, "conduction_spin_splitting_meV": 25}, "ground_state": {"method": "r²SCAN+rVV10", "program": "dft", "energy_above_hull_meV_per_atom": 76, "magnetic_order": "none"}, "notes_on_the_results": {"notes": ["r²SCAN's gap with the coupling, 0.55 eV, is well under HSE06's with spin–orbit coupling, 1.04, which can make the spin splittings many times too large.", "Without the coupling, neither edge is a threefold level that lies clear of the other bands, so no split-off energy is given.", "Spins at the valence edge: the band's two branches lie 2.6 meV apart. The edge lies 0.017 Å⁻¹ from the zone-boundary point k = (1, 0, 0), where time reversal makes them meet, and under 1 meV higher than the band there. Near that point they part by 2αk, with a linear coefficient α of 0.08 eV Å roughly along [3 0 −2], under 0.05 along [0 1 0], and next to nothing at right angles to both. The spins mix Rashba's pattern with Dresselhaus's. Their component along any one axis makes up at most 86% of their squared length, with each direction of k weighted by its splitting squared. Rashba's pattern makes up 16% of the spins' squared length, with the same weights.", "Spins at the conduction edge: the band's two branches lie 25 meV apart, with their spins roughly along [1 0 3]. The edge is a valley away from the k-points at which time reversal makes them meet, so it has no linear coefficient.", "The remaining notes are on the crystal's structure and ground state.", "At its size, the gap in r²SCAN+rVV10 is typically 20 to 40% too narrow, by our tests, and can be under half the real one."]}, "run_times": {"this_property": ["r²SCAN single point, 2 runs (6 atoms): 9 s (80 k-points) and 32 s (288 k-points) on 4 vCPUs (Intel Xeon).", "r²SCAN single point with band energies (6 atoms, 150 k-points, bands at 237 k-points): 9 s on 16 vCPUs (AMD EPYC).", "r²SCAN single point with band energies, 2 runs (6 atoms, 150 k-points): 19 s (bands at 10 k-points) and 26 s (bands at 33 k-points) on 4 vCPUs (Intel Xeon).", "r²SCAN+SOC single point with band energies (6 atoms, 120 k-points, with a search for the band edges over many further k-points): 15 s on 16 vCPUs (AMD EPYC).", "Together these used 12 vCPU-minutes."]}}